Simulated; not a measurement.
{"formula": "Sc6Ru5Ir", "space_group": "Immm", "property": "relaxed structure and formation energy", "method": {"name": "r²SCAN", "program": "dft", "known_error": "On alloys and other crystals with few anions or none in our tests, it missed measured formation enthalpies by 0.05 eV per atom and volumes by 1.5% on average. Its competing phases and elements may have used any of our builds. Put on one zero, their energies agreed within 0.13 meV per atom in nine of ten, but about one magnetic run in fifty ended in another state."}, "notes": ["A learned potential took the relaxation's first steps, and DFT finished it. No distortion of lower symmetry was looked for, except any that an order of spins or orbitals brings, so the crystal may be unstable against one.", "The values with spin–orbit coupling rest on a further run, with no atom moved. All the others leave it out.", "The hull is built from a list of measured and predicted phases of these elements, in the same method. Most of those were relaxed by a learned potential and then loosely by DFT, which in a few left the potential's cell as it was.", "In our tests the cohesive energies of 22 transition metals missed by 0.4 eV per atom on average, and a compound carries its elements' errors in proportion.", "The states at the Fermi level are averaged over about 0.1 eV.", "A label such as Sc1 counts that element's sites, in the structure's order.", "The formation energy is relative to hcp Sc (ferromagnetic in r²SCAN, unlike the real metal; the moments lower that metal by about 40 meV per Sc atom), hcp Ru and fcc Ir.", "Our list of phases has no other structure of this formula, so none was compared."], "structure": {"cell": {"a": 4.519, "b": 6.388, "c": 13.554}, "sites": [["Sc", "4g", 0, 0.2475, 0], ["Sc", "8l", 0, 0.2513, 0.3325], ["Ru", "2b", 0, 0.5, 0.5], ["Ru", "4i", 0, 0, 0.1671], ["Ru", "4j", 0.5, 0, 0.3343], ["Ir", "2c", 0.5, 0.5, 0]], "relaxed_in": "r²SCAN", "before_relaxation": {"source": "a calculated one from the Alexandria database", "space_group": "Immm", "cell": {"a": 4.548, "b": 6.439, "c": 13.589}, "sites": [["Sc", "4g", 0, 0.2479, 0], ["Sc", "8l", 0, 0.251, 0.3324], ["Ru", "2b", 0, 0.5, 0.5], ["Ru", "4i", 0, 0, 0.1668], ["Ru", "4j", 0.5, 0, 0.3342], ["Ir", "2c", 0.5, 0.5, 0]]}}, "values": {"formation_energy_eV_per_atom": -0.672, "energy_above_hull_meV_per_atom": 0, "cohesive_energy_eV_per_atom": 5.9, "band_gap_eV": 0.0, "states_at_fermi_level_per_eV_per_atom": 0.62, "unenhanced_sommerfeld_coefficient_mJ_per_K2_per_mol_of_atoms": 1.45, "density_g_per_cm3": 8.21, "volume_Å3_per_atom": 16.31, "magnetic_order": "none", "formation_energy_with_spin_orbit_eV_per_atom": -0.667, "band_gap_with_spin_orbit_eV": 0.0, "states_at_fermi_level_with_spin_orbit_per_eV_per_atom": 0.63, "dimensions_of_bonding": 3, "is_polar": false, "nearest_neighbours_Å": {"Sc–Ru": 2.76, "Sc–Ir": 2.78}, "neighbours": {"Sc1": "6 Ru (4 at 2.76 and 2 at 2.77 Å), 2 Ir at 2.78 Å and 6 Sc (1 at 3.16, 4 at 3.20 and 1 at 3.23 Å)", "Sc2": "7 Ru (4 at 2.76 and 3 at 2.77 Å), 1 Ir at 2.78 Å and 6 Sc (3 at 3.18, 2 at 3.20 and 1 at 3.21 Å)", "Ru1": "8 Sc (4 at 2.76 and 4 at 2.77 Å), 2 Ir at 3.19 Å and 4 Ru at 3.20 Å", "Ru2": "8 Sc at 2.76 Å and 6 Ru (2 at 3.19 and 4 at 3.20 Å)", "Ru3": "8 Sc (2 at 2.76 and 6 at 2.77 Å), 2 Ir at 3.19 Å and 4 Ru (2 at 3.19 and 2 at 3.20 Å)", "Ir": "8 Sc at 2.78 Å and 6 Ru at 3.19 Å"}, "lowest_mixture_of_other_formulas": [{"formula": "ScRu", "space_group": "Pm-3m", "share_of_atoms": 0.5, "formation_energy_eV_per_atom": -0.559, "structure_is_from": "the Materials Project"}, {"formula": "Sc3Ru2Ir", "space_group": "P-3m1", "share_of_atoms": 0.5, "formation_energy_eV_per_atom": -0.784, "structure_is_by_analogy": true}], "energy_above_that_mixture_meV_per_atom": -1}, "notes_on_the_results": {"notes": ["The relaxed crystal is itself among the listed phases, one from Alexandria.", "No lower state came from starting with parallel or opposed spins."]}, "run_times": {"relaxation_and_ground_state": ["The learned potential PET-MAD, first guess at the structure, which DFT may not use (12 atoms): 12 s on 4 vCPUs (AMD EPYC).", "r²SCAN single point, 10 runs (12 atoms): from 9 s (160 k-points, light settings) to 33 s (160 k-points, spin-polarised, light settings) on 4 vCPUs (AMD EPYC), summing to 3.5 min.", "r²SCAN single point (12 atoms, 480 k-points): 10 s on 16 vCPUs (AMD EPYC).", "r²SCAN relaxation (12 atoms, 192 k-points, 6 steps): 10 s on 16 vCPUs (AMD EPYC).", "r²SCAN single point with band energies (12 atoms, 240 k-points, bands at 220 k-points): 26 s on 16 vCPUs (Intel Xeon).", "r²SCAN single point with density of states (12 atoms, 135 k-points, 1,080-point k-mesh for the density of states): 11 s on 16 vCPUs (AMD EPYC).", "r²SCAN+SOC single point with density of states (12 atoms, 135 k-points, 1,080-point k-mesh for the density of states): 41 s on 16 vCPUs (AMD EPYC).", "Together these used 41 vCPU-minutes."]}}